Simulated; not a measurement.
{"series": "SiHOC(CH3)(CHC(CH3)(O))* → SiOC(CH3)(CHC(CH3)(O))* + H*, on the clean faces of conductors", "what_changes": "the face", "about": "These values are gathered from the members' own records, and the series may have further members that aren't given here. A pair of members is compared in the methods that have both. The methods disagree on it if two put it in opposite orders, each by more than any stated margin, and it's otherwise too close to tell if one is within that margin. Signs are counted likewise. A percentage is null where the mean size is within the margin. Agreement between methods doesn't show that they're right.", "quantities": [{"quantity": "the reaction's energy, in eV", "methods_and_checks": ["Plane-wave PAW DFT. rev-vdW-DF2 made the structures and vibrations, from starts that learned potentials proposed, and r²SCAN+rVV10, optB88-vdW and RPBE are single points on those structures. optB88-vdW is close kin to rev-vdW-DF2, so their agreement shows little, and RPBE has no dispersion, so it binds large fragments too weakly. A star marks what is adsorbed. Each fragment is alone in its cell on a clean face, where a film that grows is crowded and rough. Energies are electronic, with no zero-point energy unless they say so. Against 9 binding energies of H, O and small molecules on Ru, Rh and Ir, derived from measurements, the mean absolute error was 0.33 eV (29% of the mean size) in rev-vdW-DF2, 0.49 (43%) in r²SCAN+rVV10, 0.33 (29%) in optB88-vdW and 0.29 (25%) in RPBE. In rev-vdW-DF2, all of them were too strong. RPBE's error is mostly that of NH₃ and two alkanes, which it binds too weakly or not at all. In rev-vdW-DF2, 7 differences between them of over 0.2 eV (0.61 on average) were 25% off, and 100% had the right sign. So rev-vdW-DF2 missed our pass mark (0.2 eV and 25%, with differences under 50% off and 85% right in sign). Trends between faces are barely tested. No measured case had a halogen, a precursor or a large ligand, or was on Mo or a compound."], "members": [{"member": "Co(0001)", "rev-vdW-DF2": 0.01, "r²SCAN+rVV10": 0.13, "optB88-vdW": -0.03, "RPBE": -0.23}, {"member": "CoSi(100)", "rev-vdW-DF2": 0.27, "r²SCAN+rVV10": 0.32, "optB88-vdW": 0.26, "RPBE": 0.18}, {"member": "CoSi₂(110)", "rev-vdW-DF2": 0.36, "r²SCAN+rVV10": 0.31, "optB88-vdW": 0.46, "RPBE": -0.1}, {"member": "CoSi₂(111)", "rev-vdW-DF2": 0.27, "r²SCAN+rVV10": 0.17, "optB88-vdW": 0.33, "RPBE": -0.45}, {"member": "CsCl-type RuSi(110)", "rev-vdW-DF2": 0.38, "r²SCAN+rVV10": 0.25, "optB88-vdW": 0.4, "RPBE": -0.19}, {"member": "Cu(111)", "rev-vdW-DF2": 0.19, "r²SCAN+rVV10": 0.15, "optB88-vdW": 0.25, "RPBE": -0.01}, {"member": "Ir(100)", "rev-vdW-DF2": -0.42, "r²SCAN+rVV10": -0.51, "optB88-vdW": -0.28, "RPBE": -0.62}, {"member": "Ir(111)", "rev-vdW-DF2": 0.01, "r²SCAN+rVV10": -0.08, "optB88-vdW": 0.07, "RPBE": 0.11}, {"member": "Ir(211)", "rev-vdW-DF2": -1.15, "r²SCAN+rVV10": -1.35, "optB88-vdW": -0.95, "RPBE": -0.98}, {"member": "IrSi(011)", "rev-vdW-DF2": 0.48, "r²SCAN+rVV10": 0.48, "optB88-vdW": 0.51, "RPBE": 0.45}, {"member": "MnP-type RhSi(011)", "rev-vdW-DF2": 0.57, "r²SCAN+rVV10": 0.61, "optB88-vdW": 0.55}, {"member": "Mo(110)", "rev-vdW-DF2": -0.14, "r²SCAN+rVV10": -0.17, "optB88-vdW": -0.05, "RPBE": 0.01}, {"member": "Mo(111)", "rev-vdW-DF2": -0.24, "r²SCAN+rVV10": -0.25, "optB88-vdW": -0.24, "RPBE": -0.26}, {"member": "Mo(321)", "rev-vdW-DF2": -0.64, "r²SCAN+rVV10": -0.59, "optB88-vdW": -0.69, "RPBE": -0.58}, {"member": "Ni(111)", "rev-vdW-DF2": -0.14, "r²SCAN+rVV10": -0.02, "optB88-vdW": -0.1, "RPBE": -0.1}, {"member": "NiSi(010)", "rev-vdW-DF2": -0.24, "r²SCAN+rVV10": -0.28, "optB88-vdW": -0.22, "RPBE": -0.41}, {"member": "NiSi(111)", "note": "SiOC(CH3)(CHC(CH3)(O))* moves an atom of the slab by 0.92 Å, so it doesn't simply lie on the face as that was cut.", "rev-vdW-DF2": -0.33, "r²SCAN+rVV10": -0.47, "optB88-vdW": -0.29, "RPBE": -0.61}, {"member": "NiSi₂(111)", "rev-vdW-DF2": 0.17, "r²SCAN+rVV10": 0.19, "optB88-vdW": 0.13, "RPBE": 0.15}, {"member": "Pt(111)", "rev-vdW-DF2": 0.01, "r²SCAN+rVV10": -0.1, "optB88-vdW": 0.12, "RPBE": 0.08}, {"member": "PtSi(011)", "rev-vdW-DF2": -0.1, "r²SCAN+rVV10": -0.07, "optB88-vdW": -0.08, "RPBE": -0.24}, {"member": "Rh(100)", "rev-vdW-DF2": -0.41, "r²SCAN+rVV10": -0.42, "optB88-vdW": -0.41, "RPBE": -0.64}, {"member": "Rh(111)", "rev-vdW-DF2": -0.11, "r²SCAN+rVV10": -0.14, "optB88-vdW": -0.03, "RPBE": -0.11}, {"member": "Rh(211)", "rev-vdW-DF2": -1.11, "r²SCAN+rVV10": -1.13, "optB88-vdW": -1.06, "RPBE": -1.22}, {"member": "Ru(0001)", "rev-vdW-DF2": -0.18, "r²SCAN+rVV10": -0.18, "optB88-vdW": -0.09, "RPBE": -0.16}, {"member": "Ru(10-11)", "rev-vdW-DF2": -0.72, "r²SCAN+rVV10": -0.78, "optB88-vdW": -0.61, "RPBE": -0.61}, {"member": "Ru(10-15)", "note": "SiHOC(CH3)(CHC(CH3)(O))* is 0.17 eV higher in rev-vdW-DF2 in the lowest pose found with no bond past the usual limit.", "rev-vdW-DF2": -0.7, "r²SCAN+rVV10": -0.73, "optB88-vdW": -0.7, "RPBE": -0.68}, {"member": "ScSi(010)", "rev-vdW-DF2": 0.05, "r²SCAN+rVV10": 0.05, "optB88-vdW": 0.03, "RPBE": -0.03}]}, {"quantity": "the barrier, as the rise from the reactants to the highest of them, the top and the products, in eV", "methods_and_checks": ["Plane-wave PAW DFT. rev-vdW-DF2 made the structures and vibrations, from starts that learned potentials proposed, and r²SCAN+rVV10, optB88-vdW and RPBE are single points on those structures. optB88-vdW is close kin to rev-vdW-DF2, so their agreement shows little, and RPBE has no dispersion, so it binds large fragments too weakly. A star marks what is adsorbed. Each fragment is alone in its cell on a clean face, where a film that grows is crowded and rough. Energies are electronic, with no zero-point energy unless they say so. Against 15 barriers of small molecules on Ru, Rh, Ir and NiAl, derived from measurements (three are those of functionals that match molecular beams, one of them RPBE), the mean absolute error was 0.41 eV (46% of the mean size) in rev-vdW-DF2, 0.50 (55%) in r²SCAN+rVV10, 0.35 (39%) in optB88-vdW and 0.16 (18%) in RPBE. On average rev-vdW-DF2 put the 7 from the gas 0.56 eV (77%) too low, the 5 splittings on the surface 0.29 eV (31%) too low and the 3 recombinations 0.28 eV (22%) too high. In rev-vdW-DF2, 29 differences between them of over 0.2 eV (0.87 on average) were 58% off, and 86% had the right sign. So rev-vdW-DF2 missed our pass mark (0.2 eV and 25%, with differences under 50% off and 85% right in sign). RPBE met it. Trends between faces are barely tested. No measured case had a halogen, a precursor or a large ligand, or was on Mo or a silicide."], "members": [{"member": "Co(0001)", "rev-vdW-DF2": 0.57, "r²SCAN+rVV10": 0.78, "optB88-vdW": 0.6, "RPBE": 0.6}, {"member": "CoSi(100)", "rev-vdW-DF2": 0.43, "r²SCAN+rVV10": 0.51, "optB88-vdW": 0.44, "RPBE": 0.41}, {"member": "CoSi₂(110)", "rev-vdW-DF2": 0.49, "r²SCAN+rVV10": 0.64, "optB88-vdW": 0.5}, {"member": "CoSi₂(111)", "rev-vdW-DF2": 1.04, "r²SCAN+rVV10": 1.12, "optB88-vdW": 1.06, "RPBE": 1.1}, {"member": "CsCl-type RuSi(110)", "rev-vdW-DF2": 0.85, "r²SCAN+rVV10": 0.87, "optB88-vdW": 0.97, "RPBE": 0.79}, {"member": "Cu(111)", "rev-vdW-DF2": 0.59, "r²SCAN+rVV10": 0.55, "optB88-vdW": 0.67, "RPBE": 0.57}, {"member": "Ir(100)", "note": "On the lowest proposed path DFT found no saddle, and its start relaxed straight to the products. ", "r²SCAN+rVV10": 0.39, "optB88-vdW": 0.63, "RPBE": 0.45}, {"member": "Ir(111)", "rev-vdW-DF2": 0.37, "r²SCAN+rVV10": 0.32, "optB88-vdW": 0.42, "RPBE": 0.42}, {"member": "Ir(211)", "rev-vdW-DF2": 0.8, "r²SCAN+rVV10": 0.88, "optB88-vdW": 0.87, "RPBE": 0.91}, {"member": "IrSi(011)", "rev-vdW-DF2": 0.8, "r²SCAN+rVV10": 0.94, "optB88-vdW": 0.83, "RPBE": 0.68}, {"member": "MnP-type RhSi(011)", "rev-vdW-DF2": 0.82, "r²SCAN+rVV10": 0.96, "optB88-vdW": 0.87, "RPBE": 0.71}, {"member": "Mo(110)", "rev-vdW-DF2": 0.33, "r²SCAN+rVV10": 0.4, "optB88-vdW": 0.39, "RPBE": 0.38}, {"member": "Mo(111)", "rev-vdW-DF2": 0.33, "r²SCAN+rVV10": 0.26, "optB88-vdW": 0.36, "RPBE": 0.33}, {"member": "Mo(321)", "rev-vdW-DF2": 0.04, "r²SCAN+rVV10": 0.04, "optB88-vdW": 0.05, "RPBE": 0.03}, {"member": "Ni(111)", "rev-vdW-DF2": 0.44, "r²SCAN+rVV10": 0.55, "optB88-vdW": 0.48, "RPBE": 0.44}, {"member": "NiSi(010)", "rev-vdW-DF2": 0.38, "r²SCAN+rVV10": 0.51, "optB88-vdW": 0.44, "RPBE": 0.23}, {"member": "NiSi(111)", "note": "The saddle's mode hardly changes the reacting Si–H distance, so it's mainly another motion, such as a turn, a slide or an approach to the slab. SiOC(CH3)(CHC(CH3)(O))* moves an atom of the slab by 0.92 Å, so it doesn't simply lie on the face as that was cut. On a rigid slab the saddle has no imaginary mode, so its lowest one is left out of the rates.", "rev-vdW-DF2": 0.51, "r²SCAN+rVV10": 0.4, "optB88-vdW": 0.71, "RPBE": 0.73}, {"member": "NiSi₂(111)", "rev-vdW-DF2": 0.68, "r²SCAN+rVV10": 0.84, "optB88-vdW": 0.67, "RPBE": 0.71}, {"member": "Pt(111)", "rev-vdW-DF2": 0.44, "r²SCAN+rVV10": 0.39, "optB88-vdW": 0.5, "RPBE": 0.46}, {"member": "PtSi(011)", "rev-vdW-DF2": 0.56, "r²SCAN+rVV10": 0.71, "optB88-vdW": 0.62, "RPBE": 0.52}, {"member": "Rh(100)", "note": "On the lowest proposed path DFT couldn't converge this step's saddle, so the barrier is only an estimate, which may be too high or too low. ", "rev-vdW-DF2": 0.62, "r²SCAN+rVV10": 0.72, "optB88-vdW": 0.58, "RPBE": 0.49}, {"member": "Rh(111)", "rev-vdW-DF2": 0.23, "r²SCAN+rVV10": 0.17, "optB88-vdW": 0.28, "RPBE": 0.17}, {"member": "Rh(211)", "note": "The Si–H distance is already 1.94 Å in the minimum before this saddle, as such a bond is stretched in the reactant too. ", "rev-vdW-DF2": 0.0, "r²SCAN+rVV10": 0.0, "optB88-vdW": 0.0, "RPBE": 0.0}, {"member": "Ru(0001)", "rev-vdW-DF2": 0.19, "r²SCAN+rVV10": 0.16, "optB88-vdW": 0.25, "RPBE": 0.28}, {"member": "Ru(10-11)", "note": "The saddle's mode hardly changes the reacting Si–H distance, so it's mainly another motion, such as a turn, a slide or an approach to the slab.", "rev-vdW-DF2": 0.08, "r²SCAN+rVV10": 0.08, "optB88-vdW": 0.09, "RPBE": 0.03}, {"member": "Ru(10-15)", "note": "SiHOC(CH3)(CHC(CH3)(O))* is 0.17 eV higher in rev-vdW-DF2 in the lowest pose found with no bond past the usual limit.", "rev-vdW-DF2": 0.17, "r²SCAN+rVV10": 0.17, "optB88-vdW": 0.18, "RPBE": 0.26}, {"member": "ScSi(010)", "rev-vdW-DF2": 0.8, "r²SCAN+rVV10": 0.87, "optB88-vdW": 0.82, "RPBE": 0.81}]}]}